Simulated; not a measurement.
{"material": "amorphous Si₈₆C₁₄ at 2.431 g/cm³", "nominal_atomic_percent": {"C": 14.0, "Si": 86.0}, "how_its_cells_were_made": "Learned potentials (NEPs) cooled 6 melts of about 100 atoms (starting temperature 2800 to 3500 K) at 6.4 to 110 K/ps, at the stated density. Of several coolings of each, the amorphous one of lowest energy was annealed by the learned potential PET-MAD. The amorphous ones were 6 from the NEP fitted to PBEsol. VASP, in r²SCAN+rVV10 without spin, then relaxed each glass's atoms at 0 K. Springs hindered gas molecules from forming while it was hot. The density is an input. So fast a quench leaves far more dangling bonds than a real film has, and the composition may really crystallise or unmix.", "cell": "Number 2 of 6. One cell's values scatter about the glass's.", "atoms_in_the_cell": {"C": 14, "Si": 86}, "structure": {"method": "A learned potential's quench, last relaxed in r²SCAN+rVV10 by our DFT code.", "cubic_cell_side_angstrom": 12.084, "positions_angstrom": {"C": [[11.63, 4.54, 6.03], [1.19, 10.9, 0.73], [0.41, 8.87, 5.54], [0.89, 6.7, 7.67], [8.52, 7.05, 2.73], [1.68, 8.55, 2.63], [0.01, 11.1, 3.47], [11.28, 9.22, 8.57], [9.67, 9.46, 4.4], [11.3, 6.78, 3.68], [2.02, 6.21, 4.71], [11.09, 11.57, 6.39], [10.88, 9.01, 1.62], [10.13, 7.14, 6.56]], "Si": [[2.46, 4.73, 3.54], [0.28, 5.68, 9.15], [10.06, 1.04, 5.83], [9.77, 8.37, 9.56], [9.32, 3.16, 2.67], [11.31, 3.99, 7.87], [6.17, 10.59, 7.98], [6.75, 4.43, 4.59], [10.14, 10.42, 7.61], [3.39, 3.01, 4.92], [6.34, 4.33, 6.89], [5.07, 8.53, 1.15], [9.85, 2.88, 10.93], [7.11, 7.76, 6.24], [4.08, 5.92, 10.49], [4.33, 9.67, 11.24], [3.05, 4.07, 6.98], [1.75, 7.77, 0.87], [1.02, 9.6, 9.34], [7.88, 1.73, 11.5], [11.99, 1.8, 11.03], [0.41, 9.85, 2.14], [7.44, 5.21, 0.3], [2.12, 4.66, 10.21], [9.26, 3.3, 8.7], [7.43, 2.95, 1.35], [11.32, 10.31, 4.95], [2.56, 2.8, 8.88], [11.71, 7.96, 7.1], [9.22, 8.74, 6.06], [1.92, 9.66, 11.54], [3.81, 6.84, 5.06], [8.02, 11.54, 2.32], [10.78, 6.59, 10.68], [9.22, 0.96, 3.65], [2.65, 11.55, 1.82], [0.37, 2.01, 8.66], [7.46, 7.47, 1.07], [6.27, 1.14, 2.44], [4.58, 5.84, 7.03], [11.58, 2.68, 2.89], [4.3, 1.41, 9.69], [7.4, 11.59, 10.86], [1.24, 5.42, 6.29], [7.81, 10.0, 4.03], [11.18, 0.4, 2.51], [5.02, 11.86, 11.22], [6.08, 1.91, 6.68], [7.13, 7.68, 3.84], [11.57, 7.56, 0.55], [8.35, 1.51, 7.42], [4.32, 7.38, 8.74], [4.63, 0.23, 7.78], [3.76, 6.68, 0.55], [0.59, 0.31, 7.1], [8.22, 11.55, 8.59], [8.77, 5.26, 3.69], [1.66, 3.27, 12.0], [5.79, 2.79, 10.78], [0.89, 4.19, 1.93], [8.72, 7.02, 7.87], [2.2, 7.98, 8.11], [10.06, 8.12, 3.1], [4.42, 0.79, 1.14], [4.03, 9.19, 4.94], [5.85, 8.88, 9.59], [5.43, 6.05, 3.58], [2.14, 9.42, 6.27], [11.7, 11.9, 0.27], [10.49, 5.89, 5.2], [3.4, 9.44, 2.72], [9.78, 4.95, 0.02], [5.68, 2.32, 4.42], [11.29, 5.78, 1.97], [4.04, 2.98, 0.49], [1.57, 1.61, 5.39], [4.19, 4.91, 1.95], [2.33, 11.13, 7.85], [8.28, 9.29, 11.31], [6.16, 9.84, 5.79], [0.88, 7.59, 4.1], [9.82, 10.33, 0.7], [1.36, 0.27, 3.56], [11.64, 2.83, 5.2], [6.25, 5.0, 10.4], [7.74, 5.04, 8.59]]}}, "density": {"method": "It's an input.", "g_per_cm3": 2.43}, "pressure": {"method": "The static pressure at that density, in r²SCAN+rVV10 by our DFT code.", "known_error": "It was within 1.5 GPa of VASP's in 19 films. It depends on the quench, and isn't a prediction of a deposited film's stress.", "gpa": -1.1}, "thermal_conductivity": {"method": "Calculated by the harmonic theory of Allen and Feldman, in r²SCAN+rVV10 without spin, by our plane-wave PAW DFT code. That relaxed the cell's atoms again at its volume, to 0.003 eV/Å, and found its force constants by perturbation theory, at 500 eV and the k-point (¼, ¼, ¼). They were interpolated to 4×4×4 wavevectors, with the long-ranged forces of the Born charges. A mode's diffusivity sums its couplings to the others by the heat flux, and we gave that sum's delta function a Gaussian's standard deviation of 1.2 meV, which is four spacings of the lower half of the modes. The modes have Bose–Einstein statistics, and the structure is frozen at every temperature. Anharmonicity, the long free paths of sound waves, any electrons' heat and a film's interfaces are left out.", "known_error": "It failed its check, and can read far too low. For 17 films of silicon nitride, silicon and carbon at room temperature, it gave a median 0.7 of the measured value, and 0.4 to 1.0 for eight in ten. It told them apart no better than one constant does. Hydrogenated silicon came out at a third of the measured value, and a bulk diamond-like carbon at under a tenth. Three carbon films read 0.8 to 1.5 at room temperature, and 0.4 to 0.9 at 100 K.", "cautions": ["Some of these results are doubtful; see the notes after them."], "at_300_k_w_per_m_k": 0.728, "along_x_y_and_z_at_300_k_w_per_m_k": [0.72, 0.754, 0.712], "by_temperature_w_per_m_k": {"100 K": 0.407, "150 K": 0.554, "200 K": 0.641, "250 K": 0.695, "300 K": 0.728, "400 K": 0.767, "500 K": 0.786, "600 K": 0.797}, "notes_on_the_results": {"cautions": ["In this cell, halving or doubling the Gaussian changes the value at 100 K by 17%."]}}, "dielectric_response": {"method": "Perturbation theory in r²SCAN+rVV10 by our DFT code, on a shifted 2×2×2 mesh, with the ions' part from the harmonic modes at Γ. One soft mode can dominate that part in a cell.", "known_error": "These weren't checked against measurements, and defect levels in a quenched cell's gap can inflate them. In 16 cells the electronic constant was a median 7% above that of a method in VASP, and the static one 11%.", "electronic_dielectric_constant": 16.6, "static_dielectric_constant": 18.3, "mean_born_charges_e": {"C": -3.2, "Si": 0.52}}, "run_times": ["r²SCAN+rVV10 relaxation, perturbation theory with a field and Allen–Feldman sums in our DFT code (100 atoms): 829 s on 16 vCPUs (AMD EPYC)."]}